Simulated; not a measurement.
{"formula": "Sb5O7I", "space_group": "P2_1/c", "property": "relaxed structure and ground state", "method": {"name": "r²SCANh", "program": "dft", "in_general": "The crystal is relaxed with density functional theory in a plane-wave PAW code, using r²SCANh, a hybrid of r²SCAN with a tenth of exact exchange, with spin. DFT starts from a learned potential's guess (PET-MAD or PET-OMat) where that lies near the starting structure, and from the starting structure too where the guess goes far. A few collinear magnetic orders are tried wherever a moment survives, and the relaxation keeps the starting symmetry unless such an order lowers it. All this is at 0 K, for perfectly ordered crystals, without zero-point energy, spin–orbit coupling, a Hubbard U or long-range dispersion forces. Here r²SCAN relaxes each crystal first and searches its magnetic orders. r²SCANh then relaxes it again on a coarser k-mesh, and its energy is corrected to the usual mesh by the change that r²SCAN shows between the two. That leaves an error of about 2 meV per atom in an insulator, and up to 20 in a metal. Where both functionals give a crystal no moments and a gap of over 0.15 eV, and r²SCAN shows that the coarser mesh displaces its structure, that is corrected in the same way.", "caveats": ["Spin–orbit coupling, which is left out, may narrow this gap. In our tests on 207 iodides, pooled over methods from PBE and r²SCAN to hybrids and G₀W₀, it took 0.2 eV off the gap in the median, and up to 0.5."]}, "structure": {"cell": {"a": 6.85, "b": 12.96, "c": 13.647, "beta": 120.96}, "sites": [["Sb", "4e", 0.046, 0.2359, 0.0952], ["Sb", "4e", 0.3267, 0.2424, 0.4347], ["Sb", "4e", 0.3242, 0.5583, 0.0792], ["Sb", "4e", 0.333, 0.5549, 0.5756], ["Sb", "4e", 0.3501, 0.7432, 0.2613], ["O", "4e", 0.0263, 0.6162, 0.5042], ["O", "4e", 0.0961, 0.671, 0.0367], ["O", "4e", 0.3385, 0.2505, 0.587], ["O", "4e", 0.409, 0.6657, 0.4991], ["O", "4e", 0.4559, 0.6381, 0.7147], ["O", "4e", 0.4749, 0.6227, 0.0051], ["O", "4e", 0.4896, 0.142, 0.2804], ["I", "4e", 0.0353, 0.0052, 0.7434]], "relaxed_in": "r²SCANh", "starting_structure": "a measured one from the Crystallography Open Database", "before_relaxation": {"space_group": "P2_1/c", "cell": {"a": 6.772, "b": 12.726, "c": 13.392, "beta": 120.1}, "sites": [["Sb", "4e", 0.0404, 0.2379, 0.0939], ["Sb", "4e", 0.3243, 0.2419, 0.4316], ["Sb", "4e", 0.3278, 0.5523, 0.0819], ["Sb", "4e", 0.3326, 0.5504, 0.5758], ["Sb", "4e", 0.3494, 0.7447, 0.2619], ["O", "4e", 0.0258, 0.6164, 0.5074], ["O", "4e", 0.0916, 0.6661, 0.0389], ["O", "4e", 0.3351, 0.2486, 0.5853], ["O", "4e", 0.4076, 0.6659, 0.4989], ["O", "4e", 0.4617, 0.6346, 0.7175], ["O", "4e", 0.4736, 0.62, 0.0048], ["O", "4e", 0.4847, 0.141, 0.2787], ["I", "4e", 0.0305, 0.0048, 0.746]]}}, "values": {"volume_Å3_per_atom": 19.98, "density_g_per_cm3": 5.42, "formation_energy_eV_per_atom": -1.299, "band_gap_eV": 3.68, "least_direct_gap_eV": 3.73, "magnetic_order": "none"}, "measured": ["Measured at an unlisted temperature: a = 6.772 Å, b = 12.726 Å, c = 13.392 Å and β = 120.10° (Krämer, Acta Crystallographica B 31, 234, 1975; COD 2106366). The relaxed volume is 4.0% larger. In the measured cell, the relaxed fractional coordinates put every atom within 0.09 Å of its measured place."], "notes_on_the_results": {"notes": ["Relaxed Sb₅O₇I: space group P2_1/c, 52 atoms in the primitive cell, 19.98 Å³ per atom, 5.42 g/cm³", "Neighbours: Sb1, Sb2, Sb3 and Sb4 have 3 O at 1.94 to 2.07 Å [SbO₃ trigonal pyramid]. Sb5 has 4 O (3 at 1.94 to 2.07 and 1 at 2.79 Å) [SbO₃ trigonal pyramid; 1 more O at 3.22 Å]. O1, O4, O5, O6 and O7 have 2 Sb at 1.94 to 1.99 Å (118 to 135° apart). O2 has 3 Sb (1 at 1.96, 1 at 1.99 and 1 at 2.79 Å, the nearest two 131° apart). O3 has 3 Sb (1 at 2.04 and 2 at 2.07 Å). I has 4 O at 3.66 to 3.81 Å. The shortest Sb–Sb distance is 3.38 Å.", "The strongest bonds, judged by their lengths, form layers and single I atoms, and the shortest contact between those is O–O at 3.03 Å. That joins two of one kind of part, and not parts of different kinds.", "Formation energy: −1.299 eV per atom, from rhombohedral Sb (space group R-3m), O₂ molecules and solid I₂ (space group Cmce).", "Magnetism: no moments.", "r²SCAN had relaxed the crystal to 20.00 Å³ per atom.", "Band gap (r²SCANh): 3.68 eV, indirect, from Γ to the zone-boundary point k = (0.5, 0, −1). The least direct gap is 3.73 eV, at the zone-boundary point k = (0.5, 0, −1). Spin–orbit coupling, which is left out, may narrow this gap. In our tests on 207 iodides, pooled over methods from PBE and r²SCAN to hybrids and G₀W₀, it took 0.2 eV off the gap in the median, and up to 0.5. On this structure r²SCAN's gap is 3.08 eV, and its least direct gap is 3.14 eV. Here k is in the reciprocal axes of the conventional cell."]}, "run_times": {"this_calculation": ["The learned potential PET-MAD, first guess at the structure, which DFT may not use (52 atoms): 21 s on 4 vCPUs (AMD EPYC).", "r²SCAN single point, 2 runs (52 atoms): 18 s (12 k-points, spin-polarised) and 35 s (54 k-points) on 16 vCPUs.", "r²SCAN single point (52 atoms, 4 k-points): 59 s on 4 vCPUs (Intel Xeon).", "r²SCAN relaxation, 2 runs (52 atoms): 29 s (12 k-points, 8 steps) and 37 s (54 k-points, 2 steps) on 16 vCPUs (AMD EPYC).", "r²SCANh relaxation (52 atoms, 4 k-points, 7 steps): 1.9 min on 32 vCPUs (Intel Xeon).", "r²SCAN single point with band energies, 3 runs (52 atoms, 8 k-points): from 15 s (bands at 10 k-points) to 59 s (bands at 56 k-points) on 16 vCPUs (AMD EPYC), summing to 1.8 min.", "r²SCANh single point with band energies (52 atoms, 6 k-points, bands at 3 k-points): 64 s on 32 vCPUs (AMD EPYC).", "Together these used 2.7 vCPU-hours."]}}